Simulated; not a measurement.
{"formula": "RbZn4As3", "space_group": "P4/mmm", "property": "refractive index and optical absorption", "method": {"name": "r²SCAN by independent particles, moved to HSE06's gap, without excitons, local fields, phonons or spin–orbit coupling", "program": "dft", "known_error": "In our tests on 54 crystals with direct gaps over 1.2 eV, it missed the refractive index measured below the gap by 3% on average, while Abbe numbers were about a quarter too high, and absorption near the edge was often only half the measured."}, "caution": "Some of these results are doubtful; see the notes after them.", "structure": {"cell": {"a": 4.147, "c": 10.429}, "sites": [["Rb", "1a", 0, 0, 0], ["Zn", "4i", 0, 0.5, 0.3426], ["As", "1b", 0, 0, 0.5], ["As", "2h", 0.5, 0.5, 0.2109]], "relaxed_in": "r²SCAN", "starting_structure": "a measured one from the Crystallography Open Database"}, "values": {"refractive_index_at_long_wavelengths": 3.18, "electronic_permittivity": 10.1, "refractive_index_at_589_nm": 3.76, "refractive_index_at_589_nm_by_polarisation": {"across c": 3.81, "along c": 3.64}, "birefringence_at_long_wavelengths": 0.116, "birefringence_at_589_nm": 0.173, "abbe_number": null, "onset_of_direct_absorption_at_1_per_μm_eV": 1.73, "onset_above_band_gap_eV": 1.04, "onset_of_direct_absorption_at_10_per_μm_eV": 2.78, "direct_absorption_at_589_nm_per_μm": 4.3, "efficiency_of_an_ideal_solar_cell_0.5_μm_thick_by_direct_absorption_percent": 11.2}, "ground_state": {"method": "r²SCAN", "program": "dft", "energy_above_hull_meV_per_atom": 0, "magnetic_order": "none"}, "notes_on_the_results": {"notes": ["Every transition is moved up by 0.40 eV, which makes the least direct gap 0.69 eV, as in HSE06. That is also its band gap.", "The transition across r²SCAN's least direct gap, at Γ, is weak: its Kane energy 2|p|²/m is 0.05 eV, as a mean over polarisations (0.08 across c and 0.00 along c). That is summed over the 2 transitions within about 0.03 eV of the lowest. The first transition at that point whose mean Kane energy is 1 eV or more lies 1.01 eV higher.", "Direct absorption that is under 1 per μm, but can still matter in a thick piece, begins at the least direct gap of 0.69 eV.", "Some polarisation reaches 1 per μm at 1.71 eV, and at 1.86 eV all of them do, a spread of 0.15 eV. By axis, it is first reached at 1.71 eV across c and 1.86 eV along c.", "Up to 8 eV, the mean ε₂, smoothed, has peaks of 20 at 4.0 eV and 21 at 4.7 eV.", "Light of 589 nm lies above the direct gap, so the index there is the real part of a complex one, which we haven't tested and which can change fast with the wavelength. The mean index rises by 0.2816 from 656 to 486 nm, for an Abbe number of 9.8, which doesn't count, since the crystal absorbs at or near those wavelengths.", "Sunlight (AM1.5G) offers 60.8 mA/cm² above the band gap of 0.69 eV, of which a film 500 nm thick on a mirror, with no reflection at its front, absorbs 30.4. With only the radiative loss of a perfect absorber with that gap, a film's efficiency would be 11.2%. That is as uncertain as the absorption near the edge.", "The shift exceeds the gap that it corrects, so the strength of the absorption near the edge is uncertain.", "Spin–orbit coupling, which is left out, narrows the least direct gap by 0.10 eV, and may move the onsets by as much.", "The onsets share the error of HSE06's gap. In our tests on 27 semiconductors to which it gave under 1 eV, HSE06 missed the measured gap by 0.2 eV on average.", "The remaining notes are on the crystal's structure and ground state.", "Learned potentials relaxed some other structures of this formula and put them higher, and DFT didn't calculate them, so one may still be lower.", "In r²SCAN, a gap as narrow as this crystal's is often half the real one, or less."]}, "run_times": {"this_property": ["HSE06 single point with band energies, 7 runs (8 atoms, 147 k-points): from 18 s (bands at 1 k-point) to 46 s (bands at 9 k-points) on 16 vCPUs, summing to 3.5 min.", "r²SCAN single point with independent-particle optics, 2 runs (8 atoms, 196 k-points): 12 s (1 k-point for the optics, 11 empty bands) and 2.6 min (35 empty bands) on 4 vCPUs (AMD EPYC).", "Together these used 67 vCPU-minutes."]}}